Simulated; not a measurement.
{"formula": "Sr2NdTaO6", "space_group": "P2_1/c", "property": "point defect", "of": {"defect": "Ce on Nd's site"}, "method": {"name": "r²SCAN supercell at one k-point, searched from several starting structures in PBEsol, corrected for its size, and set against HSE06's band edges", "program": "VASP 6.6.1, with our DFT code for the band edges and the permittivity, and pydefect 0.10.1 for the correction", "known_error": "Levels of a 4f shell weren't checked against measurement, but in r²SCAN Eu's lay 1.1 and 2.9 eV nearer the valence band, in two crystals, than an empirical model of spectra puts them; formation energies were 0.5 eV off for Schottky and Frenkel pairs, nearly all in halides, and a like calculation of neutral oxygen vacancies was 0.8 eV off."}, "notes": ["Charges from +1 to −1 were calculated, in a supercell of 80 atoms whose images lie 11.7 Å apart. There, at one mean-value k-point, away from Γ, VASP relaxed eleven defect structures with PBEsol, and then, with r²SCAN, the best at each charge that the defect held. A relaxation stops, often at its first step in the second functional, once it is predicted to gain under 4 meV more in the first or 8 meV in the second, and that gain is counted. One that runs out of steps may have up to 50 meV left. The size correction (after Kumagai and Oba) uses a static permittivity of 27 to 36 by axis.", "Each charge's spin was chosen at a k-point that splits degenerate levels, and in PBEsol unless another came close there, so a higher one may be the true one. Only the nearest neighbours are listed, so longer bonds may be left out.", "The remaining notes are on the crystal's structure and ground state.", "Nd is calculated as trivalent, with its 4f electrons held in the core, so their moment and levels are left out. Its PAW file is pslibrary's, regenerated with an added f projector that was set by agreement with VASP.", "The gap in r²SCAN is usually too narrow, but the 4f levels that are left out, above all Pr's and Tb's, can really lie inside a wide gap, and make the real one narrower still.", "The ground state's values with spin–orbit coupling are our DFT code's without it, plus the changes that VASP finds in r²SCAN, since our DFT code can't add it with our PAW files that hold 4f electrons in the core."], "caution": "Some of these results are doubtful; see the notes after them.", "structure": {"cell": {"a": 5.871, "b": 6.015, "c": 10.203, "beta": 124.82}, "sites": [["Sr", "4e", 0.2604, 0.0443, 0.7487], ["Nd", "2a", 0, 0, 0], ["Ta", "2d", 0.5, 0, 0.5], ["O", "4e", 0.1772, 0.0352, 0.2722], ["O", "4e", 0.2735, 0.6863, 0.0469], ["O", "4e", 0.3732, 0.2729, 0.555]], "relaxed_in": "r²SCAN", "starting_structure": "a measured one from the Crystallography Open Database"}, "values": {"stable_charges": null, "transition_levels": null, "formation_energy_with_fermi_level_at_valence_band_top_eV": null, "formation_energy_with_fermi_level_in_mid_gap_eV": null}, "ground_state": {"method": "r²SCAN", "program": "our DFT code", "energy_above_hull_meV_per_atom": 0, "magnetic_order_without_4f_moments": "none"}, "notes_on_the_results": {"notes": ["The band edges are HSE06's, by our DFT code, 5.3 eV apart. Aligned by the mean electrostatic potential, HSE06's valence-band top lies 0.75 eV below r²SCAN's, and its conduction-band bottom 0.28 eV above r²SCAN's, whose gap is 4.25 eV with the supercell's settings. These values leave out spin–orbit coupling, which narrows the ground state's gap by 0.06 eV. The 4f electrons of Nd are held in the core, so any band edge, level or trapping that they would bring is left out. Unless it is said below, a deep level stays put while those edges move, so its depth changes by that edge's shift.", "The defect's levels aren't settled, since at a charge of −1 a run didn't finish or didn't settle.", "The study goes on without counting those runs of the defect, so none of the numbers below is settled. As the Fermi level rises through the gap, the defect's charge goes from +1 to 0. (+1/0) lies 3.48 eV above the valence-band top and 1.79 eV below the conduction-band bottom. A missing state could only deepen the donor level.", "At a charge of +1, it has 6 O at 2.26 Å, where Nd had 6 O at 2.35 Å. At a charge of 0, with one unpaired electron and 95% of the atoms' spin on one Ce, it has 6 O at 2.36 Å, where Nd had 6 O at 2.35 Å.", "Formation energy, not settled: −0.83 eV with the Fermi level in mid-gap (−3.46 eV at the valence-band top and 0.02 eV at the conduction-band bottom), under the conditions of growth that favour the defect most, with chemical potentials, counted from the elements at 0 K, of −1.50 eV for Ce and −1.38 eV for Nd, in equilibrium with solid Sr₂CeTaO₆ (structure by analogy). Where the energy is below zero, the defect would form until it had moved the Fermi level.", "At a charge of 0 the defect can capture a hole from the valence-band top, which frees 3.48 eV. Its luminescence isn't settled, since its levels aren't, so these numbers are only for information. The atoms then move, by 1.7 amu^½ Å in mass-weighted distance, and give 1.16 eV to phonons, so the emission peaks at 2.32 eV. Of that relaxation, 0.42 eV is the correction for the cell's size, mostly for the ions' polarisation beyond it. The motion and its forces are only those within the cell. By the forces that set off that motion, the phonons' mean energy is 74 meV, and so the Huang–Rhys factor is 16. That makes the band 0.69 eV wide at half its height in the cold, and 0.73 eV at 300 K. The two states' parabolas cross 1.2 eV up, which is the classical barrier to capture without light. Any error in HSE06's gap passes into these energies.", "At a charge of −1 at least one starting structure didn't settle, or rearranged the whole cell, and is left out. Where Ce has a partly filled d or f shell, its levels are less sure, since r²SCAN misplaces such a shell. At a charge of −1 a state with two unpaired electrons lay lowest in PBEsol, but had some of its charge in a band. So the one that was kept, with no unpaired electrons, may be an excited state, and that charge more stable than it seems. Spin–orbit coupling is left out, though it is strong in the f shell of Ce. At a charge of −1 the extra electrons spread widely from each of the search's usual starting structures that settled in PBEsol, whose conduction band lies too low. So four distorted starting structures were relaxed again at a k-point where that band lies 0.18 eV higher. None gave a settled structure with those electrons localised in the gap. A DX centre isn't ruled out."]}, "run_times": {"this_property": ["Our DFT code, r²SCAN single point (20 atoms, 36 k-points): 9 s on 4 vCPUs (Intel Xeon 6975P-C).", "Our DFT code, HSE06 single point with band energies (20 atoms, 24 k-points, bands at 4 k-points): 97 s on 16 vCPUs (AMD EPYC).", "Our DFT code, r²SCAN single point with band energies (20 atoms, 64 k-points, bands at 4 k-points): 29 s on 4 vCPUs (AMD EPYC).", "Our DFT code, r²SCAN DFPT Γ-point phonons, permittivity and Born charges with their ground state (20 atoms, 36 k-points, 144-point k-mesh for the field's response in a reduced basis): 9.6 min on 16 vCPUs (AMD EPYC).", "pydefect, finite-size charge corrections, 12 runs: 2 to 3 s each on 4 vCPUs, summing to 31 s.", "Its runs, timed or not, include those on the perfect crystal, and any on an element, but not those behind its hull of competing phases."]}}